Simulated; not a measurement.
{"formula": "BaGaTeO6", "space_group": "P-31c", "property": "magnetocrystalline anisotropy and orbital moments", "method": {"name": "r²SCAN with spin–orbit coupling, by second variation with a local stand-in for r²SCAN's exchange–correlation kernel in the spins' response", "program": "dft", "known_error": "On 20 ferromagnetic metals in our tests, given their measured structures and orders, it had the measured easy direction for 15 and the anisotropy constant within a factor of two for 10, but another order can reverse its sign."}, "notes": ["These values belong to the calculated collinear order, which may well not be the real one, and another order would have others.", "The finest k-mesh has 1,568 points, with 151 empty bands and a smearing of 0.1 eV.", "The remaining notes are on the crystal's structure and ground state.", "Without a U, r²SCAN can turn an insulating oxide or halide with moments into a metal.", "r²SCAN can give a metal moments that are too large, or that the real one lacks, and can choose the wrong order."], "values": {"anisotropy_constant_MJ_per_m3": null}, "structure": {"cell": {"a": 5.228, "c": 11.429}, "sites": [["Ba", "2b", 0, 0, 0], ["Ga", "2c", "1/3", "2/3", 0.25], ["Te", "2d", "2/3", "1/3", 0.25], ["O", "12i", 0.0078, 0.3928, 0.6543]], "relaxed_in": "r²SCAN", "starting_structure": "a calculated one from the Alexandria database"}, "ground_state": {"method": "r²SCAN", "program": "dft", "energy_above_hull_meV_per_atom": 118, "magnetic_order": "ferromagnetic", "kind_of_order_is_decided_in_this_method": false}, "notes_on_the_results": {"notes": ["None of the figures below is given as a value, since it is an oxide or a halide that comes out as a metal, which is often false and then spoils the anisotropy.", "Spin–orbit coupling is added to the collinear state by second variation. In r²SCAN the spin moments within atomic spheres are O 0.16 μB. The net spin moment gives μ₀M = 0.09 T.", "The spins come out lying in the plane at right angles to c. Along c they cost 0.0204 meV per magnetic atom more, so K = −0.145 MJ/m³, to within about 0.093 from the k-points and their smearing.", "Orbital moments within atomic spheres, in second variation, with the spins along c and then along [1 −1 0], and positive where parallel to the atom's spin: Ba 0.002 and 0.002 μB."]}, "run_times": {"this_property": ["r²SCAN single point with force-theorem magnetic anisotropy, 2 runs (18 atoms, 196 k-points, spin-polarised): 1.8 min and 2.5 min (1,568-point k-mesh for the non-self-consistent bands) on 16 vCPUs (AMD EPYC).", "pymatgen, Ewald sums of magnetic dipoles: 1 s on 4 vCPUs (AMD EPYC).", "Together these used 68 vCPU-minutes."]}}